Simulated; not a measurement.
{"formula": "TcSO6F", "space_group": "P2_1/c", "property": "spin–orbit splittings at the band edges", "method": {"name": "r²SCAN with spin–orbit coupling", "program": "dft", "known_error": "In our tests on 11 semiconductors with no atom heavier than tellurium, r²SCAN's split-off energies were typically 5% under the measured ones (in Carrier and Wei, arXiv:cond-mat/0403409), while its gaps are usually too narrow, and its spin splittings have had only one test against measurement (Sakano et al., arXiv:1205.3005)."}, "notes": ["The bands, and so the gap, were made self-consistent with spin–orbit coupling, with no atom moved.", "The crystal has an inversion, which with time reversal keeps every level twofold, so no band's spins are split.", "Coordinates of k are in the reciprocal axes of the conventional cell.", "The remaining notes are on the crystal's structure and ground state.", "The gap in r²SCAN+rVV10 is typically 20 to 30% too narrow, by our tests."], "structure": {"cell": {"a": 6.812, "b": 7.949, "c": 8.811, "beta": 97.99}, "sites": [["Tc", "4e", 0.2358, 0.1567, 0.1562], ["S", "4e", 0.4023, 0.7315, 0.5634], ["O", "4e", 0.0615, 0.1026, 0.2633], ["O", "4e", 0.1392, 0.1177, 0.974], ["O", "4e", 0.2531, 0.1337, 0.6681], ["O", "4e", 0.3377, 0.6129, 0.6713], ["O", "4e", 0.4626, 0.141, 0.3647], ["O", "4e", 0.4611, 0.6564, 0.427], ["F", "4e", 0.2148, 0.668, 0.0014]], "relaxed_in": "r²SCAN+rVV10", "starting_structure": "a calculated one from the Materials Project"}, "values": {"r²SCAN_gap_without_the_coupling_eV": 3.27, "r²SCAN_gap_with_the_coupling_eV": 3.26, "valence_top_at": "near k = (0.17, 0, 0.42)", "conduction_bottom_at": "zone-boundary point k = (0.5, 0, 0)", "valence_spin_splitting_meV": 0, "valence_spin_splitting_coefficient_α_eV_Å": 0, "conduction_spin_splitting_meV": 0, "conduction_spin_splitting_coefficient_α_eV_Å": 0}, "ground_state": {"method": "r²SCAN+rVV10", "program": "dft", "energy_above_hull_meV_per_atom": 0, "magnetic_order": "none"}, "notes_on_the_results": {"notes": ["Without the coupling, neither edge is a threefold level that lies clear of the other bands, so no split-off energy is given."]}, "run_times": {"this_property": ["r²SCAN single point (36 atoms, 24 k-points): 28 s on 4 vCPUs (AMD EPYC).", "r²SCAN single point (36 atoms, 90 k-points): 22 s on 16 vCPUs (AMD EPYC).", "r²SCAN single point with band energies, 2 runs (36 atoms, 24 k-points): 12 s (bands at 26 k-points) and 21 s (bands at 75 k-points) on 16 vCPUs (AMD EPYC).", "r²SCAN+SOC single point with band energies (36 atoms, 24 k-points, with a search for the band edges over many further k-points): 34 s on 16 vCPUs (AMD EPYC).", "Together these used 26 vCPU-minutes."]}}